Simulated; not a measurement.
{"fragment": "Rh(cyclo[C(CHCH3)CHCHCHCH])", "formula": "RhC7H8", "face": "Rh(211)", "about": "Part of a network of reactions for the thermal atomic layer deposition of Rh on itself. The slab was cut from the crystal at rev-vdW-DF2's lattice (a = 3.811 Å), and is 8.4 Å thick, with its lowest 50% of atoms held. It has (111) terraces three atoms wide, between (100) steps. In rev-vdW-DF2's tests of this slab with Cl, CO and an adatom, a finer k-mesh than the energies' moved an energy of adsorption by up to 0.02 eV (1.3%), a wider cell (where the site was the same) by 0.006 eV (0.4%), and more held layers by 0.03 eV (1.7%), where the percentages are of those energies' mean size. The clean slab has no moment in rev-vdW-DF2, but r²SCAN+rVV10 has a magnetic state that is 2 meV an atom lower, which isn't used.", "method": "Plane-wave PAW DFT. rev-vdW-DF2 made the structures and vibrations, from starts that learned potentials proposed, and r²SCAN+rVV10, optB88-vdW and RPBE are single points on those structures. optB88-vdW is close kin to rev-vdW-DF2, so their agreement shows little, and RPBE has no dispersion, so it binds large fragments too weakly. A star marks what is adsorbed. Each fragment is alone in its cell on a clean face, where a film that grows is crowded and rough. Energies are electronic, with no zero-point energy unless they say so. The slab is Rh72, with its lowest 36 atoms held, in a cell of 1.07 nm² by 25 Å, with a dipole correction. Its k-mesh is 2×2 shifted for structures and 3×3 for energies, which are extrapolated from a Gaussian smearing of 0.2 eV. Each energy had a search for lower electronic states. rev-vdW-DF2's also tested for a magnet, and the other methods have spin only where it found one. Free molecules and solids were relaxed in rev-vdW-DF2 too, in cells and meshes of their own, and each method has one cutoff for them and the slab. Atoms count as bonded within 1.22 times the sum of their covalent radii plus 0.1 Å, and hollows of different stacking aren't told apart. Wavenumbers are with the slab held still, so by the reduced mass the stretch of a bond to one of its atoms is too low, by up to about half where that atom is much the lighter.", "search": "The learned potential PET-MAD relaxed 112 starts, which were made by docking it at random sites. It then tried 96 changes to the lowest. Another learned potential relaxed 144 more starts. DFT relaxed 5 of the proposed structures.", "known_errors": ["Against 9 binding energies of H, O and small molecules on Ru, Rh and Ir, derived from measurements, the mean absolute error was 0.33 eV (29% of the mean size) in rev-vdW-DF2, 0.49 (43%) in r²SCAN+rVV10, 0.33 (29%) in optB88-vdW and 0.29 (25%) in RPBE. In rev-vdW-DF2, all of them were too strong. RPBE's error is mostly that of NH₃ and two alkanes, which it binds too weakly or not at all. In rev-vdW-DF2, 7 differences between them of over 0.2 eV (0.61 on average) were 25% off, and 100% had the right sign. So rev-vdW-DF2 missed our pass mark (0.2 eV and 25%, with differences under 50% off and 85% right in sign). Trends between faces are barely tested. No measured case had a halogen, a precursor or a large ligand, or was on Mo or a compound.", "In all 26 whole reactions that were checked against tabulated enthalpies (of metal halides, carbonyls and RuO₄), all four methods put the way from the gaseous precursor to the film too far uphill, by a mean 1.6 to 1.9 eV a molecule (47% to 57% of the mean size). Their spread doesn't show this error, and how it's shared among the steps is unknown.", "A random 75 early fragments were searched again, about three times as hard and from another seed. In rev-vdW-DF2 that found a state over 0.1 eV lower (3% of a mean formation energy) in 6 of them, by at most 0.8 eV. The larger ones among them had had about 50 to 65 starts on PET-MAD, where later ones have 112."], "first_starts_that_became_something_else_on_PET-MAD": {"RhH(cyclo[C(CHCH3)CHCCHCH])*": 2, "Rh(cyclo[C(CHCH3)CCHCHCH])* + H*": 2, "RhH2(cyclo[C(CCH3)CCHCHCH])*": 1, "Rh(cyclo[C(CHCH3)CHCCHCH])* + H*": 1}, "formation_energy_eV": {"reaction": "Rh(solid) + 7 CH4(g) → Rh(cyclo[C(CHCH3)CHCHCHCH])* + 10 H2(g)", "rev-vdW-DF2": 4.9, "r²SCAN+rVV10": 5.46, "optB88-vdW": 4.96, "RPBE": 7.37, "range": "2.47 eV, 44% of their mean size (0.56 eV without RPBE)", "signs": "agree"}, "in_rev-vdW-DF2": {"bonded": "Rh to 5 Rh; C to 1 Rh (×5)", "bonds_to_the_slab_Å": {"Rh1–Rh(s)": [2.55, 2.55, 2.58, 2.58, 2.64], "C8–Rh(s)": [2.33], "C9–Rh(s)": [2.14], "C11–Rh(s)": [2.19], "C13–Rh(s)": [2.18], "C15–Rh(s)": [2.15]}, "own_bonds_Å": {"Rh1–C6": 2.05, "C2–C6": 1.52, "C6–C8": 1.47, "C8–C9": 1.49, "C9–C11": 1.44, "C11–C13": 1.46, "C8–C15": 1.49, "C13–C15": 1.44}, "bader_charge_e": -0.11, "bader_charges_e": {"Rh1": 0.09, "C2": 0.01, "C6": -0.09, "C8": -0.07, "C9": -0.09, "C11": -0.08, "C13": -0.08, "C15": -0.09}, "work_function_eV": {"clean": 5.15, "with_it": 4.23}, "d_band_centre_of_the_bonded_atoms_when_clean_eV": -1.71, "largest_move_of_a_slab_atom_Å": 0.24, "wavenumbers_cm-1": "62 108 110 116 154 181 185 203 238 277 323 387 439 480 579 607 621 745 751 770 799 825 856 861 940 973 987 1013 1029 1039 1138 1191 1234 1294 1310 1346 1358 1361 1427 1433 2898 2904 2974 3009 3076 3091 3098 3108", "poses_and_their_eV_above_it_on_the_structures_mesh": [["Rh to 5 Rh; C to 1 Rh (×5)", 0.0], ["Rh to 5 Rh; C to 1 Rh (×4)", 0.08], ["Rh to 5 Rh; C to 1 Rh (×3); C to 2 Rh", 0.13], ["Rh to 5 Rh; C to 1 Rh (×4); C to 2 Rh", 0.22], ["Rh to 5 Rh; C to 1 Rh (×4)", 0.29]], "structure_Å": "Rh1 0.00 0.00 0.75; C2 -0.46 1.44 3.12; H3 -1.07 0.57 3.39; H4 -0.17 1.94 4.07; H5 -1.10 2.14 2.56; C6 0.78 1.04 2.34; H7 1.35 0.21 2.80; C8 1.65 2.09 1.82; C9 1.34 3.54 1.94; H10 0.37 3.89 2.30; C11 2.57 4.27 2.09; H12 2.66 5.29 2.48; C13 3.68 3.31 2.10; H14 4.66 3.55 2.50; C15 3.13 2.00 1.93; H16 3.61 1.07 2.27; Rh(s) 1.19 -0.72 -1.39; Rh(s) -0.95 1.02 -1.39; Rh(s) 1.47 1.82 -0.49; Rh(s) -2.37 -0.75 0.03; Rh(s) -0.27 -2.47 0.03; Rh(s) 1.81 4.39 0.04; Rh(s) 3.93 2.64 0.04"}, "notes_on_the_results": {"doubts": ["It has a ring that lies on the slab, and holds its Rh by only one carbon, so it's well on the way to splitting."]}, "run_times": ["a search for a fragment's poses with the learned potential PET-MAD (88 atoms): 821 s on 16 vCPUs (AMD EPYC).", "relaxations with a learned potential, and not DFT (88 atoms): 26 s on one shared H100.", "rev-vdW-DF2 relaxation of a slab, 6 runs (72 to 88 atoms): 34 to 847 s each on 16 vCPUs (AMD EPYC, Intel Xeon).", "rev-vdW-DF2 single point on a slab, with a search for lower electronic states, 4 runs (72 to 88 atoms): 25 to 888 s each on 16 vCPUs (AMD EPYC, Intel Xeon).", "r²SCAN+rVV10 single point on a slab, with a search for lower electronic states, 2 runs (72 to 88 atoms): 122 to 177 s each on 16 vCPUs (AMD EPYC).", "optB88-vdW single point on a slab, with a search for lower electronic states, 2 runs (72 to 88 atoms): 38 to 117 s each on 16 vCPUs (AMD EPYC, Intel Xeon).", "RPBE single point on a slab, with a search for lower electronic states, 2 runs (72 to 88 atoms): 29 to 52 s each on 16 vCPUs (AMD EPYC).", "rev-vdW-DF2 force constants of an adsorbate by finite differences in the DFT code, 3 runs (88 atoms): 850 to 1,902 s each on 16 vCPUs (AMD EPYC, Intel Xeon)."]}